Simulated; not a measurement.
{"formula": "Ba2CaBi2", "space_group": "Cmc2_1", "property": "Seebeck coefficient against doping and temperature", "of": {"carriers": "electrons"}, "method": {"name": "Boltzmann equation at a constant relaxation time, on HSE06's bands with spin–orbit coupling", "program": "The DFT code and BoltzTraP2 26.3.1", "known_error": "In our tests on 16 doped crystals with gaps under 1 eV in r²SCAN, it missed 66 measured coefficients by 20 μV/K in the median, and nine in ten by under 70. Our tests had bands that were fitted to HSE06's levels at fewer k-points. Our checks add no k-points between the lines that a note describes, so a value can occasionally be off by several times what they show, above all where many bands cross near an edge, as in a supercell."}, "notes": ["Each mass is that of one parabolic band with as many electrons and the same conductivity or Seebeck coefficient. Those are of the electrons alone, and count the undoped crystal's own among them.", "The values without an axis are for grains of all orientations side by side.", "While one sign of carrier conducts, the coefficient depends on how the relaxation time changes with energy, and not on its length. The second set of values has scattering in proportion to the density of states, which in doped crystals missed measurements by more, nearly always falling short, and sometimes had the wrong sign.", "Doping only moves the Fermi level in the static crystal's bands, which is crude at 10²¹ per cm³. Phonon drag and polarons are left out, and whether the crystal can be so doped or so heated isn't calculated.", "The remaining notes are on the crystal's structure and ground state.", "Without spin–orbit coupling, the gap in r²SCAN+rVV10 of a compound of Pb, Bi or Po can be far wider than the real one, as it is in PbTe and Bi₂Te₃.", "With spin–orbit coupling a gap in r²SCAN+rVV10 is usually too narrow, so it needn't be nearer the real one than the gap without."], "caution": "Some of these results are doubtful; see the notes after them.", "values": {"net_doping_per_cm3": [1e+18, 1e+19, 1e+20, 1e+21], "seebeck_coefficient_microvolt_per_K": {"300 K": [-378, -191, -67, -36], "600 K": [-479, -286, -125, -61], "900 K": [-530, -353, -179, -80]}, "seebeck_coefficient_with_scattering_by_density_of_states_microvolt_per_K": {"300 K": [-327, -143, -28, 22], "600 K": [-414, -221, -62, 39], "900 K": [-462, -274, -97, 31]}, "seebeck_coefficient_by_axis_microvolt_per_K": {"a": {"300 K": [-377, -190, -64, -31], "600 K": [-476, -283, -122, -52], "900 K": [-528, -348, -174, -67]}, "b": {"300 K": [-381, -194, -66, -33], "600 K": [-478, -284, -113, -51], "900 K": [-522, -341, -162, -68]}, "c": {"300 K": [-379, -192, -76, -47], "600 K": [-490, -297, -142, -82], "900 K": [-543, -377, -206, -107]}}, "conductivity_over_relaxation_time_1e18_per_ohm_m_s": {"300 K": [0.078, 0.77, 6.7, 37], "600 K": [0.071, 0.7, 6.2, 34], "900 K": [0.064, 0.61, 5.5, 31]}, "conductivity_over_relaxation_time_by_axis_1e18_per_ohm_m_s": {"a": {"300 K": [0.15, 1.4, 12, 62], "600 K": [0.13, 1.3, 11, 57], "900 K": [0.12, 1.1, 9.8, 51]}, "b": {"300 K": [0.041, 0.41, 3.8, 16], "600 K": [0.038, 0.37, 3.3, 14], "900 K": [0.033, 0.32, 2.7, 12]}, "c": {"300 K": [0.046, 0.45, 4.1, 34], "600 K": [0.043, 0.43, 4.1, 32], "900 K": [0.042, 0.4, 3.8, 29]}}, "undoped_seebeck_coefficient_microvolt_per_K": {"600 K": -374, "900 K": -304}, "undoped_seebeck_coefficient_with_scattering_by_density_of_states_microvolt_per_K": {"600 K": -669, "900 K": -481}, "undoped_seebeck_coefficient_by_axis_microvolt_per_K": {"a": {"600 K": -476, "900 K": -344}, "b": {"600 K": -554, "900 K": -356}, "c": {"600 K": -48, "900 K": -180}}, "undoped_conductivity_over_relaxation_time_1e18_per_ohm_m_s": {"600 K": 0.00038, "900 K": 0.015}, "undoped_conductivity_over_relaxation_time_by_axis_1e18_per_ohm_m_s": {"a": {"600 K": 0.00066, "900 K": 0.027}, "b": {"600 K": 0.00018, "900 K": 0.0075}, "c": {"600 K": 0.00031, "900 K": 0.012}}, "undoped_carriers_of_each_sign_per_cm3": {"600 K": 3800000000000000.0, "900 K": 1.8e+17}, "fermi_level_above_the_conduction_band_bottom_eV": {"300 K": [-0.05, 0.02, 0.17, 0.47], "600 K": [-0.16, -0.03, 0.15, 0.45], "900 K": [-0.29, -0.11, 0.1, 0.41]}, "conductivity_mass_in_electron_masses": {"300 K": [0.36, 0.37, 0.42, 0.76], "600 K": [0.4, 0.4, 0.45, 0.82], "900 K": [0.46, 0.46, 0.52, 0.91]}, "seebeck_mass_in_electron_masses": {"300 K": [0.41, 0.41, 0.49, 1.2], "600 K": [0.45, 0.45, 0.51, 1.0], "900 K": [0.51, 0.52, 0.58, 0.93]}, "highest_power_factor_over_relaxation_time_1e10_W_per_m_K2_s": {"300 K": 5.0, "600 K": 13, "900 K": 21}, "doping_at_that_power_factor_per_cm3": {"300 K": 9e+20, "600 K": 9e+20, "900 K": 6e+20}, "seebeck_coefficient_at_that_power_factor_microvolt_per_K": {"300 K": -38, "600 K": -64, "900 K": -97}, "with_a_coefficient_of_at_least_100_microvolt_per_K": {"highest_power_factor_over_relaxation_time_1e10_W_per_m_K2_s": {"300 K": 3.1, "600 K": 9.8, "900 K": 21}, "doping_at_that_power_factor_per_cm3": {"300 K": 3e+19, "600 K": 1e+20, "900 K": 5e+20}, "seebeck_coefficient_at_that_power_factor_microvolt_per_K": {"300 K": -118, "600 K": -119, "900 K": -101}}, "gap_of_these_bands_eV": 0.95}, "structure": {"cell": {"a": 5.169, "b": 19.292, "c": 8.694}, "sites": [["Ba", "4a", 0, 0.0361, 0], ["Ba", "4a", 0, 0.2018, 0.3338], ["Ca", "4a", 0, 0.404, 0.1521], ["Bi", "4a", 0, 0.1762, 0.7428], ["Bi", "4a", 0, 0.438, 0.7903]], "relaxed_in": "r²SCAN+rVV10", "starting_structure": "a calculated one from the Alexandria database"}, "ground_state": {"method": "r²SCAN+rVV10", "program": "dft", "energy_above_hull_meV_per_atom": 1, "magnetic_order": "none"}, "notes_on_the_results": {"notes": ["HSE06's levels were calculated at every k-point. A rough fit to them, from r²SCAN's bands, served only to choose the first of those k-points.", "The bands have a gap of 0.95 eV, against a gap of 0.83 eV in r²SCAN with spin–orbit coupling. HSE06 was made self-consistent on a thin k-mesh, which can widen a narrow gap by about 0.05 eV.", "Within 0.3 eV of their bottom, the conduction bands have minima at the zone-boundary point k = (0, 1, 0) (one valley) and at Γ (one valley, 0.14 eV higher). Here k is in the reciprocal axes of the conventional cell. Valleys with a barrier of under 15 meV between them count as one. Where two bands cross, the interpolation can make the crossing look like a valley.", "The sums count the calculated bands' states within 1.2 eV of the band edges, with BoltzTraP2's limit on the Fermi function's argument (fd._FD_XMAX) set to 60. For the second set, our script finds the mean squared velocity at each energy in bins of 0.005 meV, on up to eight randomly shifted k-meshes.", "BoltzTraP2 interpolated the bands from 223 k-points that symmetry leaves distinct, and misses further points near the edges by about 1 meV. The crystal's lattice planes lie up to 9.6 Å apart, so each k-point near a band edge was put on a line of 16 across the zone, at right angles to those planes. As a check, the sums were repeated with lines of half as many, and with a Fourier series that is smoother from one line to the next, each time with other random shifts. That changes the given tables of Seebeck coefficients and conductivities by 3% or less, with a coefficient's size taken as at least 86 μV/K and at most 500.", "The undoped crystal's own electrons and holes change the coefficient by 10 μV/K or more up to 10¹⁸ per cm³ at 900 K, and the second set's often at heavier doping and lower temperature too. Those values hang on the gap, and on giving electrons and holes the same relaxation time.", "The undoped values hang on the gap, and the coefficient above all on the assumption that electrons and holes have the same relaxation time. At 600 K they hold only for a perfect crystal, since a real one's defects can outnumber so few carriers. At 300 K so few carriers cross the gap that they aren't given.", "The highest power factor is sought among the dopings of 10¹⁷ to 10²¹ per cm³ that give the coefficient the carriers' own sign, and leave the Fermi level within 0.5 eV of the gap. At 300, 600 and 900 K its coefficient is under 100 μV/K in size, so the carriers' own conduction of heat would leave a poor thermoelectric."]}, "run_times": {"this_property": ["r²SCAN single point, 2 runs (10 atoms): 14 s (24 k-points) and 33 s (120 k-points) on 4 vCPUs (AMD EPYC).", "r²SCAN single point with band energies, 2 runs (10 atoms, 24 k-points): 16 s (bands at 8 k-points) and 36 s (bands at 49 k-points) on 4 vCPUs (AMD EPYC).", "r²SCAN+SOC single point with band energies, 5 runs (10 atoms, 24 k-points): from 15 s (bands at 5 k-points) to 42 s (bands at 45 k-points) on 16 vCPUs (AMD EPYC), summing to 2.3 min.", "Gaussian-process model of a hybrid's correction to the bands, 4 runs: 2 to 3 s each on 4 vCPUs (Intel Xeon), summing to 9 s.", "HSE06+SOC single point with band energies, 3 runs (10 atoms, 10 k-points, light settings): from 3.8 min (bands at 12 k-points) to 4.5 min (bands at 18 k-points) on 16 vCPUs (AMD EPYC), summing to 12 min.", "HSE06+SOC single point with band energies, 3 runs (10 atoms, 10 k-points, light settings): from 57 min (bands at 100 k-points) to 77 min (bands at 75 k-points) on 16 vCPUs (Intel Xeon), summing to 3.5 h.", "BoltzTraP2, band interpolation and Boltzmann transport, 3 runs (10 atoms, 22 bands): from 12 s to 13 s (both of those: 223 irreducible k-points) on 4 vCPUs (Intel Xeon), summing to 38 s.", "BoltzTraP2, band interpolation and search for valleys (10 atoms, 22 bands, 72 irreducible k-points): 3 s on 4 vCPUs (Intel Xeon).", "Together these used 59 vCPU-hours."]}}